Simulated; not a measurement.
{"formula": "Ti3Co2Ni", "space_group": "P4/mmm", "property": "electric field gradients and quadrupole couplings", "method": {"name": "r²SCAN", "program": "our DFT code", "known_error": "In our tests on 74 crystals, none a known magnet or with a U, 83 quadrupole couplings lay typically 10% from the measured ones, but small ones can be far off, and in four salts with nearly degenerate d orbitals Fe's Mössbauer splittings were mostly 1.6 to 3 times too large."}, "notes": ["The gradients are for atoms at rest. Vzz is the tensor's principal value of largest size. A coupling is the size of eQVzz/h, for the isotope's tabulated quadrupole moment Q (Stone, IAEA, INDC(NDS)-0833, 2021). A site's number counts its element's sites in the structure's order.", "The gradient at Ni is less sure than the known error says. In our repeats of gradients over 0.3 × 10²¹ V/m² that passed our other checks, our DFT code's and VASP's sizes differed by over a quarter at 17 of 48 sites of Ni and 12 of 44 of Ir, against 4% of all others.", "The gradients are those of the magnetic state, whose order, uneven filling of the orbitals or slight distortion can give a site a gradient or an asymmetry that the structure's symmetry forbids. Where it makes a site's atoms differ, the largest is given. An NQR line leaves out the hyperfine field of that order, which would split it.", "The remaining notes are on the crystal's structure and ground state.", "r²SCAN puts the magnetic metals Cr, Fe and Co too low in energy beside many of their compounds, so one that has been made can seem unstable, most of all where that element is among its competing phases.", "r²SCAN can give a metal moments that are too large, or that the real one lacks, and can choose the wrong order."], "caution": "Some of these results are doubtful; see the notes after them.", "values": {"sites": {"Ti1": {"Vzz_1e21_V_per_m2": -0.28, "asymmetry": 0.0, "isotope": "49Ti", "quadrupole_coupling_size_MHz": 1.65, "highest_NQR_line_MHz": 0.353}, "Ti2": {"Vzz_1e21_V_per_m2": 0.5, "asymmetry": 0.0, "isotope": "49Ti", "quadrupole_coupling_size_MHz": 3.01, "highest_NQR_line_MHz": 0.645}, "Co": {"Vzz_1e21_V_per_m2": 0.09, "asymmetry": 0.0, "Vzz_axis": "along c", "isotope": "59Co", "quadrupole_coupling_size_MHz": 0.878, "highest_NQR_line_MHz": 0.188}, "Ni": {"Vzz_1e21_V_per_m2": -0.41, "asymmetry": 0.0, "isotope": "61Ni", "quadrupole_coupling_size_MHz": 1.62, "highest_NQR_line_MHz": 0.809}}}, "structure": {"cell": {"a": 2.994, "c": 8.933}, "sites": [["Ti", "1a", 0, 0, 0], ["Ti", "2g", 0, 0, 0.3326], ["Co", "2h", 0.5, 0.5, 0.1686], ["Ni", "1d", 0.5, 0.5, 0.5]], "relaxed_in": "r²SCAN", "starting_structure": "a calculated one from the Alexandria database"}, "ground_state": {"method": "r²SCAN", "program": "our DFT code", "energy_above_hull_meV_per_atom": 31, "magnetic_order": "antiferromagnetic"}, "notes_on_the_results": {"notes": ["At Co, a coarser mesh of k-points changes the gradient by 37%.", "By Löwdin's projections, Co's d orbitals hold 7.78 electrons, and dxy + dx²−y² − (dxz + dyz)/2 − dz² is −0.02, with z along the axis of Vzz. These counts move charge from anions to cations, so they compare only between sites with like neighbours, and to about 0.03 electron. A positive imbalance makes Vzz more positive, but uneven p orbitals, which aren't counted, often outweigh it.", "At Ti1, Ti2 and Ni, a coarser mesh of k-points may change the gradient by up to a quarter, or by 0.04 × 10²¹ V/m² where it is small."]}, "run_times": {"this_property": ["Our DFT code, r²SCAN single point with electric field gradients, 2 runs (12 atoms, spin-polarised): 26 s (576 k-points) and 61 s (1,156 k-points) on 16 vCPUs (AMD EPYC).", "Our DFT code, r²SCAN single point (12 atoms, 576 k-points, spin-polarised): 26 s on 16 vCPUs (AMD EPYC).", "Together these used 30 vCPU-minutes."]}}